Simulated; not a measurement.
{"formula": "BaMg2P2", "space_group": "P-3m1", "property": "self-trapping of a carrier as a small polaron", "of": {"carrier": "electron"}, "method": {"name": "r²SCAN+rVV10 supercell at one k-point, searched from several distortions in PBEsol, with the carrier's self-interaction avoided by taking its energy from an orbital of the distorted, neutral cell and its forces from a run with a twentieth of it", "program": "VASP 6.6.1, with our DFT code for the permittivities", "known_error": "In 34 cases in oxides and halides, of which only three were free holes, it agreed with measurement on whether a carrier traps itself."}, "notes": ["A starting distortion around a single atom was calculated for Ba, and for no other element.", "The remaining notes are on the crystal's structure and ground state.", "The gap in r²SCAN+rVV10 is typically 20 to 30% too narrow, by our tests."], "values": {"trapping_energy_eV": 0.0}, "structure": {"cell": {"a": 4.354, "c": 7.581}, "sites": [["Ba", "1a", 0, 0, 0], ["Mg", "2d", "1/3", "2/3", 0.3772], ["P", "2d", "1/3", "2/3", 0.7231]], "relaxed_in": "r²SCAN+rVV10", "starting_structure": "a calculated one from the Materials Project"}, "ground_state": {"method": "r²SCAN+rVV10", "program": "our DFT code", "energy_above_hull_meV_per_atom": 0, "magnetic_order": "none"}, "notes_on_the_results": {"notes": ["The supercell has 50 atoms, and its images lie 10.7 Å apart. In that cell, at one mean-value k-point, away from Γ, VASP relaxed one starting distortion with PBEsol, in which it never bound the electron, and then that one with r²SCAN+rVV10. In r²SCAN+rVV10, at that k-point, the undistorted cell's lowest empty orbital is 72% on Ba, 14% on P and 14% on Mg, counting only what lies within spheres about the atoms, which would miss much of it if it is s-like.", "No self-trapped electron was found. From the likeliest starting structure it spread too far to count as localised in both functionals, even when the forces that it exerts on the atoms were artificially increased. So the trapping energy is given as 0. A large polaron, wider than the cell, isn't ruled out."]}, "run_times": {"this_property": ["Our DFT code, r²SCAN single point, 2 runs (5 atoms): 5 s (81 k-points) and 7 s (375 k-points) on 4 vCPUs (AMD EPYC).", "Our DFT code, r²SCAN single point with band energies, 3 runs (5 atoms, 81 k-points): from 4 s (bands at 12 k-points) to 7 s (bands at 68 k-points) on 4 vCPUs (AMD EPYC), summing to 17 s.", "Our DFT code, r²SCAN DFPT Γ-point phonons, permittivity and Born charges with their ground state (5 atoms, 144 k-points, further k-points of its own for the field's response): 20 s on 16 vCPUs (AMD EPYC)."]}}